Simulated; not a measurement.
{"formula": "Cd4Te3Se", "space_group": "Pmm2", "property": "point defect", "of": {"defect": "F on Se's site"}, "method": {"name": "DD-RSH-CAM supercell at one k-point, with the atoms held where r²SCAN+rVV10 left them after a search in PBEsol, and corrected for its size", "program": "VASP 6.6.1, with our DFT code for the band gap and the permittivities, and pydefect 0.10.1 for the correction", "known_error": "Seventeen donors' levels were 0.19 eV from measured ones on average, but the six deeper than 0.1 eV were 0.4 off and the worst 1.7."}, "notes": ["Charges from +1 to −1 were calculated, in a supercell of 48 atoms whose images lie 11.1 Å apart. There, at one mean-value k-point, away from Γ, VASP relaxed 13 defect structures with PBEsol, and then, with r²SCAN+rVV10, the best at each charge that the defect held. A relaxation stops, often at its first step in the second functional, once it is predicted to gain under 4 meV more in the first or 8 meV in the second, and that gain is counted. One that runs out of steps may have up to 50 meV left. The size correction (after Kumagai and Oba) uses a static permittivity of 10.4 to 10.5 by axis.", "Only the nearest neighbours are listed, so longer bonds may be left out.", "The remaining notes are on the crystal's structure and ground state.", "Without spin–orbit coupling, a narrow gap in r²SCAN+rVV10 of a compound of Sb, Te, Hg or Tl can be too wide as well as too narrow.", "With spin–orbit coupling a gap in r²SCAN+rVV10 is usually too narrow, so it needn't be nearer the real one than the gap without."], "values": {"host_band_gap_eV": 1.78, "stable_charges": [1, -1], "transition_levels": [{"charges": "+1/-1", "above_valence_band_eV": 1.46, "below_conduction_band_eV": 0.32}]}, "structure": {"cell": {"a": 4.538, "b": 9.084, "c": 6.394}, "sites": [["Cd", "1a", 0, 0, 0], ["Cd", "1b", 0, 0.5, 0.0353], ["Cd", "2h", 0.5, 0.2618, 0.5], ["Te", "1c", 0.5, 0, 0.2603], ["Te", "2g", 0, 0.2581, 0.7595], ["Se", "1d", 0.5, 0.5, 0.2581]], "relaxed_in": "r²SCAN+rVV10", "starting_structure": "a calculated one from the Materials Project"}, "ground_state": {"method": "r²SCAN+rVV10", "program": "our DFT code", "energy_above_hull_meV_per_atom": 8, "magnetic_order": "none"}, "notes_on_the_results": {"notes": ["VASP then ran DD-RSH-CAM on three of the defect's structures and on the perfect cell, with the atoms held. Those are the states that were stable in r²SCAN or might become so, and the hybrid hasn't tested any other charge. The valence-band top is the perfect cell's highest level, moved by r²SCAN's step from its k-point to the true top, and the gap of 1.8 eV is DD-RSH-CAM's by our DFT code. These values leave out spin–orbit coupling, which narrows the ground state's gap by 0.21 eV. DD-RSH-CAM's share of exact exchange falls from 100% at short range to 14% at long range, which is the inverse of the crystal's electronic permittivity, and is half way between at 0.4 Å.", "As the Fermi level rises through the gap, the defect's charge goes from +1 to −1. (+1/−1) lies 1.46 eV above the valence-band top and 0.32 eV below the conduction-band bottom. It takes more than one electron at once (negative U), and there the charge 0 lies 0.29 eV higher.", "Counting from the valence-band top, the study from r²SCAN+rVV10's energies, in HSE06's gap of 1.4 eV, has (+1/−1) at 1.08 eV. That puts (+1/−1) 0.31 eV below HSE06's conduction-band bottom.", "At a charge of +1, it has 3 Cd at 2.36 to 2.41 Å, where Se had 4 Cd at 2.67 Å (of which 1 Cd is now 4.23 Å away), and lies 0.7 Å off the site, and one Cd atom has moved 0.8 Å away from the defect's site. At a charge of −1, it has 3 Cd at 2.21 to 2.76 Å, where Se had 4 Cd at 2.67 Å (of which 1 Cd is now 3.36 Å away), and lies 1.3 Å off the site, and one Cd atom has moved 0.9 Å towards the defect's site."]}, "run_times": {"this_property": ["Our DFT code, r²SCAN DFPT permittivity and Born charges with their ground state (8 atoms, 96 k-points, 576-point k-mesh for the density and further k-points of its own for the field's response): 66 s on 16 vCPUs (AMD EPYC).", "Our DFT code, RPA@r²SCAN dielectric matrix at one q-point with its ground state (8 atoms, 2 k-points, 1,100 empty bands, 150 eV screening cutoff): 11 s on 16 vCPUs (AMD EPYC).", "Our DFT code, DD-RSH-CAM single point (8 atoms, 72 k-points): 2.3 min on 16 vCPUs (Intel Xeon).", "Our DFT code, DD-RSH-CAM's screened stand-in single point with band energies (8 atoms, 72 k-points, bands at 1 k-point): 98 s on 16 vCPUs (AMD EPYC).", "Our DFT code, r²SCAN single point, 2 runs (8 atoms): 12 s (36 k-points) and 19 s (140 k-points) on 4 vCPUs.", "Our DFT code, r²SCAN single point with band energies, 3 runs (8 atoms): from 8 s (36 k-points, bands at 4 k-points) to 22 s (36 k-points, bands at 78 k-points) on 4 vCPUs, summing to 50 s.", "Our DFT code, HSE06 single point with band energies (8 atoms, 72 k-points, bands at 1 k-point): 98 s on 16 vCPUs (AMD EPYC).", "Our DFT code, r²SCAN DFPT Γ-point phonons, permittivity and Born charges with their ground state (8 atoms, 96 k-points, 350-point k-mesh for the density and further k-points of its own for the field's response): 18 min on 4 vCPUs (Intel Xeon 6975P-C).", "pydefect, finite-size charge corrections, 14 runs: 2 to 3 s each on 4 vCPUs (AMD EPYC), summing to 29 s.", "Its runs, timed or not, include those on the perfect crystal, and the semilocal search for the defect's structures."]}}